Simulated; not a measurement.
{"reaction": "Co(C2H4)(CO)2(NO) → Co(CO)2(NO) + C2H4", "what": "Loss of C2H4 from dicarbonyl(ethylene)(nitrosyl)cobalt as a neutral molecule, in the gas", "ligands": {"C2H4": "ethylene", "CO": "carbonyl", "NO": "nitrosyl"}, "about": "Each species is calculated as one uncharged molecule in vacuum, in its lowest form found, whatever its form in a real solid, liquid or vapour. Molecules are chosen to fill series, and some have never been made.", "series": ["Loss of L from Co(CO)2(NO)L as a neutral molecule, in the gas"], "method": {"program": "The DFT code, in Gaussian basis sets, with all electrons and scalar relativity (X2C).", "structures": "Shapes, conformers and spins were searched with the learned potential OrbMol-v2. The lowest few of each spin were then relaxed in PBE0-D3(BJ), which also gave the harmonic vibrations. That used x2c-TZVPPall on C and H, and the energies' basis on other atoms.", "energies": "Single points on those structures, each with a search for lower electronic states, in x2c-TZVPPall (quadruple zeta from K on) with added diffuse functions, and with no counterpoise correction. Open shells are unrestricted, and so is a singlet where that lowers it. Each species has the spin that is lowest in ωB97M-V, which is the main method. ωB97M(2) is a double hybrid. Its second-order term can fail badly for a partly filled d shell, above all in the first row.", "thermal_terms": "An ideal gas at 1 bar, of rigid rotors with PBE0-D3(BJ)'s unscaled harmonic vibrations. The entropy of modes under about 100 cm⁻¹ is damped by Grimme's formula. Only one conformer counts, so entropies and free energies of floppy molecules are rough. All the methods share these terms, and the spin–orbit shift.", "charges_and_bond_orders": "Intrinsic charges and spin populations come from the DFT code's own form of intrinsic atomic orbitals, and bond orders are Wiberg–Mayer indices in similar orbitals.", "spin_orbit_coupling": "Only degenerate radicals' first-order lowering is counted, from their PBE0 orbitals, or for a free atom from the DFT code's built-in PBE atom."}, "check_against_measurements": "On 25 measured binding enthalpies of neutral ligands (mostly CO on transition metals, and amines and ethers on group 13), ωB97M-V is off by a mean of 13 kJ/mol (12%), and misses the marks that were set beforehand. Its changes between like molecules are 52% off, and 23 of the 27 clear ones have the right sign. The other methods' mean errors are PBE0-D3(BJ) 14% (a miss), r²SCAN-D4 17% (a miss), ωB97M(2) 27% (a miss), CCSD(T) 9.9% on 18. CCSD(T)'s leaves out 2 cases with a free Cu atom or opposed spins, withheld by a rule made after this check showed that such values can be far off.", "check_of_the_search": "Of 139 random reactions that were searched again, with 2.5 times the effort and other random starts, 0 of 263 species and 2 of 32 saddles came out over 4 kJ/mol lower. The largest fall in a barrier was 41 kJ/mol (13%). The reaction enthalpies moved by a mean of 0.1 kJ/mol (0.04%). That leaves out 1 whose repeat hadn't ended.", "doubts": ["Some of these results are doubtful; see the notes after them."], "products_less_reactants": {"enthalpy_at_298_K_kJ_per_mol": {"ωB97M-V": 86.2, "PBE0-D3(BJ)": 100.9, "r²SCAN-D4": 137.0, "ωB97M(2)": 199.8}, "agreement": "The 4 values agree on its sign. They span 114 kJ/mol, or 132% of ωB97M-V's.", "no_value": {"CCSD(T)": "A species has opposed spins, which this run wasn't set up to hold."}, "its_parts_kJ_per_mol": {"ωB97M-V electronic energy": 93.9, "spin–orbit shift": 0.0, "PBE0-D3(BJ) zero-point energy": -10.4, "heating to 298 K": 2.6}, "PBE0-D3(BJ)_entropy_at_298_K_J_per_mol_K": 164, "ωB97M-V_Gibbs_energy_at_1_bar_kJ_per_mol": {"298 K": 37, "500 K": 3, "700 K": -31}, "D3(BJ)_dispersion's_part_of_PBE0's_value_kJ_per_mol": 12.8}, "the_broken_bond_in_PBE0-D3(BJ)": {"ligand": "C2H4", "binds": "by 2 of its 2 possible donor atoms", "distances_Å": {"Co–C": [2.135, 2.136]}, "sum_of_those_bonds'_orders": 0.57, "ligand's_intrinsic_charge_e": -0.13, "ligand's_Bader_charge_e": -0.03, "electronic_energy_to_part_the_unrelaxed_fragments_kJ_per_mol": 144, "their_relaxation_afterwards_kJ_per_mol": {"the rest": -16, "the ligand": -19}}, "ceilings_on_the_rate": {"method": "A rough ceiling, as no path was searched: the equilibrium constant, times the rate at which the two products would rejoin if every collision of hard spheres 5 Å across did so, and at most kT/h. A barrier to rejoining, a change of spin or the need to line up makes the real rate lower, perhaps by powers of ten. It's the forward rate alone, in the high-pressure limit, so a small molecule at a reactor's pressure can be far slower, and a surface far faster. The rates aren't checked against measurements, and an error of 10 kJ/mol changes one 8-fold at 300 °C. The methods share their entropies, whose error can be tenfold too, and isn't in the spread.", "200 °C": {"log10_of_the_rate_per_s": {"ωB97M-V": 9.1, "PBE0-D3(BJ)": 7.5, "r²SCAN-D4": 3.5, "ωB97M(2)": -3.5}, "spread_across_methods_in_powers_of_ten": 12.5, "in_ωB97M-V": {"set_by": "the products' parting", "ΔH_kJ_per_mol": 85, "log10_of_the_prefactor_of_exp(−ΔH/RT)_per_s": 18.4}}, "300 °C": {"log10_of_the_rate_per_s": {"ωB97M-V": 10.7, "PBE0-D3(BJ)": 9.4, "r²SCAN-D4": 6.1, "ωB97M(2)": 0.4}, "spread_across_methods_in_powers_of_ten": 10.4, "in_ωB97M-V": {"set_by": "the products' parting", "ΔH_kJ_per_mol": 83, "log10_of_the_prefactor_of_exp(−ΔH/RT)_per_s": 18.3}}, "400 °C": {"log10_of_the_rate_per_s": {"ωB97M-V": 11.9, "PBE0-D3(BJ)": 10.7, "r²SCAN-D4": 7.9, "ωB97M(2)": 3.0}, "spread_across_methods_in_powers_of_ten": 8.8, "in_ωB97M-V": {"set_by": "the products' parting", "ΔH_kJ_per_mol": 82, "log10_of_the_prefactor_of_exp(−ΔH/RT)_per_s": 18.2}}}, "species": [{"species": "Co(C2H4)(CO)2(NO)", "name": "dicarbonyl(ethylene)(nitrosyl)cobalt", "formula": "C4H4CoNO3", "spin": "singlet", "⟨S²⟩_in_ωB97M-V": 0.678, "starts_relaxed": {"by the learned potential": 24, "by DFT, until clearly higher": 1}, "in_PBE0-D3(BJ)": {"bonds_to_the_centre": [{"ligand": "C2H4", "count": 1, "binds": "by 2 of its 2 possible donor atoms", "distances_Å": {"Co–C": [2.135, 2.136]}, "sum_of_those_bonds'_orders": 0.57, "ligand's_intrinsic_charge_e": -0.13}, {"ligand": "CO", "count": 2, "distances_Å": {"Co–C": 1.785}, "bond_order": 0.71, "relaxed_force_constant_N_per_m": 245, "ligand's_intrinsic_charge_e": -0.17}, {"ligand": "NO", "count": 1, "distances_Å": {"Co–N": 1.669}, "bond_order": 0.99, "relaxed_force_constant_N_per_m": 291, "ligand's_intrinsic_charge_e": -0.29}], "angles_degrees": {"C–Co–C": [102], "C–Co–C2H4": [105], "C–Co–N": [115], "C2H4–Co–N": [115]}, "centre's_charge_e": {"intrinsic": 0.75, "Bader": 0.71}, "centre's_intrinsic_spin_population": 0.99, "dipole_moment_D": 2.11, "highest_filled_level_eV": -6.64, "orbital_gap_eV": 4.92, "zero_point_energy_kJ_per_mol": 205.7, "entropy_at_298_K_J_per_mol_K": 425, "strongest_harmonic_infrared_bands_[cm⁻¹,km/mol]": [[416, 37], [569, 59], [1895, 1188], [2113, 971], [2152, 589]], "atoms_Å": "Co 0.000 0.000 0.000; C 1.258 -1.526 -0.806; C 1.586 -0.329 -1.392; H 0.677 -2.263 -1.344; H 1.795 -1.886 0.062; H 2.389 0.281 -0.999; H 1.269 -0.103 -2.401; C -1.342 -1.172 0.091; O -2.212 -1.901 0.174; C -0.680 1.239 -1.090; O -1.128 2.043 -1.757; N 0.521 0.578 1.476; O 0.699 1.039 2.522"}}, {"species": "Co(CO)2(NO)", "name": "dicarbonyl(nitrosyl)cobalt", "formula": "C2CoNO3", "spin": "singlet", "⟨S²⟩_in_ωB97M-V": 1.048, "starts_relaxed": {"by the learned potential": 16, "by DFT, until clearly higher": 6}, "in_PBE0-D3(BJ)": {"bonds_to_the_centre": [{"ligand": "CO", "count": 2, "distances_Å": {"Co–C": 1.808}, "bond_order": 0.74, "relaxed_force_constant_N_per_m": 226, "ligand's_intrinsic_charge_e": -0.16}, {"ligand": "NO", "count": 1, "distances_Å": {"Co–N": 1.682}, "bond_order": 0.94, "relaxed_force_constant_N_per_m": 304, "ligand's_intrinsic_charge_e": -0.35}], "angles_degrees": {"C–Co–C": [108], "C–Co–N": [121]}, "centre's_charge_e": {"intrinsic": 0.67, "Bader": 0.75}, "centre's_intrinsic_spin_population": 1.34, "dipole_moment_D": 1.57, "highest_filled_level_eV": -6.55, "orbital_gap_eV": 3.68, "zero_point_energy_kJ_per_mol": 61.1, "entropy_at_298_K_J_per_mol_K": 370, "strongest_harmonic_infrared_bands_[cm⁻¹,km/mol]": [[396, 42], [469, 74], [1877, 1024], [2114, 1407], [2177, 461]], "atoms_Å": "Co 0.000 0.000 0.000; C -0.309 1.130 -1.377; O -0.464 1.918 -2.178; C 1.664 -0.680 -0.195; O 2.744 -1.023 -0.256; N -0.623 0.320 1.529; O -0.992 0.613 2.592"}}, {"species": "C2H4", "name": "ethylene", "formula": "C2H4", "smiles": "C=C", "spin": "singlet"}], "notes_on_the_results": {"doubts": ["Without the double hybrid the functionals' values of the reaction energy still span 51 kJ/mol, and no CCSD(T) decides between them.", "The reaction energy by ωB97M(2) lies 63 kJ/mol outside the range of ωB97M-V, PBE0-D3(BJ) and r²SCAN-D4. Either side may be wrong, as where one determinant describes a species badly.", "In ωB97M-V, Co(C2H4)(CO)2(NO) is a mixture of spins (⟨S²⟩ is 0.68, against 0.00 for a pure singlet), and its energy isn't corrected for that.", "The DFT code warned of Co(C2H4)(CO)2(NO) in r²SCAN-D4 (changed spin), so that method's value is less sure.", "In ωB97M-V, Co(CO)2(NO) is a mixture of spins (⟨S²⟩ is 1.05, against 0.00 for a pure singlet), and its energy isn't corrected for that.", "The DFT code warned of Co(CO)2(NO) in r²SCAN-D4 (changed spin), so that method's value is less sure."]}, "run_times": ["search over shapes, conformers and spins, with the learned potential OrbMol-v2, 3 runs (6 to 13 atoms): 14 to 74 s each on 4 vCPUs (AMD EPYC).", "PBE0-D3(BJ) relaxations and vibrations, in the DFT code (13 atoms): 478 s on 8 vCPUs (AMD EPYC).", "single points in four functionals, with PBE0's charges and bond orders, in the DFT code (13 atoms): 400 s on 8 vCPUs (AMD EPYC).", "PBE0-D3(BJ) relaxations and vibrations, in the DFT code, 2 runs (6 to 7 atoms): 10 to 2,019 s each on 4 vCPUs (AMD EPYC).", "single points in four functionals, with PBE0's charges and bond orders, in the DFT code, 2 runs (6 to 7 atoms): 17 to 264 s each on 4 vCPUs (AMD EPYC).", "CCSD(T) in a triple-zeta basis, and MP2 in a quadruple-zeta one, in the DFT code, 2 runs (13 atoms): 1,375 to 1,431 s each on 16 vCPUs (AMD EPYC, Intel Xeon).", "CCSD(T) in a triple-zeta basis, and MP2 in a quadruple-zeta one, in the DFT code, 2 runs (7 atoms): 243 to 324 s each on 8 vCPUs (AMD EPYC).", "CCSD(T) in a triple-zeta basis, and MP2 in a quadruple-zeta one, in the DFT code (6 atoms): 5 s on 4 vCPUs (AMD EPYC).", "PBE0-D3(BJ) single points of the two unrelaxed fragments, in the DFT code (7 atoms): 49 s on 4 vCPUs (AMD EPYC)."]}